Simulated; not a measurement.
{"formula": "V2Br5Cl", "space_group": "P1", "property": "electric field gradients and quadrupole couplings", "method": {"name": "r²SCAN+U+rVV10 (U = 1 eV on V)", "program": "dft", "known_error": "In our tests on 74 crystals, none a known magnet or with a U, 83 quadrupole couplings lay typically 10% from the measured ones, but small ones can be far off, and in four salts with nearly degenerate d orbitals Fe's Mössbauer splittings were mostly 1.6 to 3 times too large."}, "notes": ["The gradients are for atoms at rest. Vzz is the tensor's principal value of largest size. A coupling is the size of eQVzz/h, for the isotope's tabulated quadrupole moment Q (Stone, IAEA, INDC(NDS)-0833, 2021). A site's number counts its element's sites in the structure's order.", "The gradients are those of the magnetic state, whose order, uneven filling of the orbitals or slight distortion can give a site a gradient or an asymmetry that the structure's symmetry forbids. Where it makes a site's atoms differ, the largest is given. An NQR line leaves out the hyperfine field of that order, which would split it.", "The remaining notes are on the crystal's structure and ground state.", "In our tests on five chlorides and bromides, the gap in r²SCAN with a U was up to 1.5 eV too narrow.", "r²SCAN+U+rVV10 can choose the wrong magnetic order, or give one to a crystal that really has none.", "With a U, an order of the d orbitals can distort a crystal far more than it really does."], "caution": "The crystal's structure or ground state is in some doubt; see the notes after the results.", "values": {"sites": {"V1": {"Vzz_1e21_V_per_m2": -7.24, "asymmetry": 0.51, "isotope": "51V", "quadrupole_coupling_size_MHz": 9.1, "highest_NQR_line_MHz": 1.9}, "V2": {"Vzz_1e21_V_per_m2": -7.41, "asymmetry": 0.49, "isotope": "51V", "quadrupole_coupling_size_MHz": 9.32, "highest_NQR_line_MHz": 1.95}, "Br1": {"Vzz_1e21_V_per_m2": -19.2, "asymmetry": 0.48, "isotope": "79Br", "quadrupole_coupling_size_MHz": 143, "highest_NQR_line_MHz": 74.1}, "Br2": {"Vzz_1e21_V_per_m2": -21.2, "asymmetry": 0.43, "isotope": "79Br", "quadrupole_coupling_size_MHz": 159, "highest_NQR_line_MHz": 81.7}, "Br3": {"Vzz_1e21_V_per_m2": -20.9, "asymmetry": 0.3, "isotope": "79Br", "quadrupole_coupling_size_MHz": 156, "highest_NQR_line_MHz": 79.2}, "Br4": {"Vzz_1e21_V_per_m2": -21.6, "asymmetry": 0.23, "isotope": "79Br", "quadrupole_coupling_size_MHz": 161, "highest_NQR_line_MHz": 81.2}, "Br5": {"Vzz_1e21_V_per_m2": -19.6, "asymmetry": 0.28, "isotope": "79Br", "quadrupole_coupling_size_MHz": 146, "highest_NQR_line_MHz": 74.1}, "Cl": {"Vzz_1e21_V_per_m2": -9.28, "asymmetry": 0.19, "Vzz_axis": "at 90° to its shortest bond (to V)", "isotope": "35Cl", "quadrupole_coupling_size_MHz": 18.3, "highest_NQR_line_MHz": 9.22}}}, "structure": {"cell": {"a": 6.198, "b": 6.395, "c": 6.448, "alpha": 119.57, "beta": 90.33, "gamma": 90.51}, "sites": [["V", "1a", 0, 0, 0], ["V", "1a", 0.486, 0.0002, 0.0002], ["Br", "1a", 0.2376, 0.318, 0.3132], ["Br", "1a", 0.243, 0.0053, 0.687], ["Br", "1a", 0.7373, 0.3097, 0.9991], ["Br", "1a", 0.7419, 0.9948, 0.306], ["Br", "1a", 0.7495, 0.6891, 0.6941], ["Cl", "1a", 0.2483, 0.7095, 0.9997]], "relaxed_in": "r²SCAN+U+rVV10 (U = 1 eV on V)", "starting_structure": "a calculated one from the Open Quantum Materials Database"}, "ground_state": {"method": "r²SCAN+U+rVV10", "program": "dft", "energy_above_hull_meV_per_atom": 40, "magnetic_order": "antiferromagnetic"}, "notes_on_the_results": {"notes": ["By Löwdin's projections, Cl's p orbital along the axis of Vzz holds 1.91 electrons, and the two across it 1.76 each on average. These counts move charge from anions to cations, so they compare only between sites with like neighbours, and to about 0.03 electron. In our tests an imbalance of under 0.2 electron followed the gradient poorly.", "The remaining notes are on the crystal's structure and ground state.", "The crystal's relaxation began in space group Amm2 with 8 atoms in the primitive cell, and didn't keep that symmetry.", "Against the structure on which the magnetic orders were first compared, the lowest one's relaxation shifts atoms by up to 0.07 Å.", "The electrons with a U may settle in several states, and this is the lowest that a search found in this cell."]}, "run_times": {"this_property": ["r²SCAN+U+rVV10 single point with electric field gradients (16 atoms, 108 k-points, spin-polarised): 77 s on 16 vCPUs (Intel Xeon).", "r²SCAN+U+rVV10 single point (16 atoms, 108 k-points, spin-polarised): 45 s on 16 vCPUs (AMD EPYC).", "Together these used 33 vCPU-minutes."]}}